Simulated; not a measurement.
{"formula": "K2Cu2HfTe4", "space_group": "C222", "property": "relaxed structure and formation energy", "method": {"name": "r²SCAN+rVV10", "program": "dft", "known_error": "On compounds with a large volume per atom in our tests, it missed measured formation enthalpies by 0.06 eV per atom and volumes by 1.7% on average. Its competing phases and elements may have used any of our builds. Put on one zero, their energies agreed within 0.13 meV per atom in nine of ten, but about one magnetic run in fifty ended in another state."}, "notes": ["A learned potential took the relaxation's first steps, and DFT finished it. No distortion of lower symmetry was looked for, except any that an order of spins or orbitals brings, so the crystal may be unstable against one.", "The values with spin–orbit coupling rest on a further run, with no atom moved. All the others leave it out.", "The hull is built from a list of measured and predicted phases of these elements, in the same method. Most of those were relaxed by a learned potential and then loosely by DFT, which in a few left the potential's cell as it was.", "In our tests the cohesive energies of 22 transition metals missed by 0.4 eV per atom on average, and a compound carries its elements' errors in proportion.", "A label such as Cu1 counts that element's sites, in the structure's order.", "The formation energy is relative to bcc K, fcc Cu, hcp Hf and trigonal Te.", "r²SCAN+rVV10 puts Cu's and Ag's filled d levels too high, so such a compound's gap is typically 0.6 to 1.1 eV too narrow, and can close."], "values": {"formation_energy_eV_per_atom": -0.829, "energy_above_hull_meV_per_atom": 6, "cohesive_energy_eV_per_atom": 3.81, "band_gap_eV": 1.44, "gap_is_direct": false, "least_direct_gap_eV": 1.67, "density_g_per_cm3": 5.55, "volume_Å3_per_atom": 29.71, "magnetic_order": "none", "formation_energy_with_spin_orbit_eV_per_atom": -0.824, "band_gap_with_spin_orbit_eV": 1.44, "least_direct_gap_with_spin_orbit_eV": 1.65, "dimensions_of_bonding": 3, "is_polar": false, "nearest_neighbours_Å": {"Cu–Te": 2.64, "Hf–Te": 2.71, "K–Te": 3.64}, "neighbours": {"K": "8 Te at 3.64 to 3.73 Å [KTe₈ cube]", "Cu1": "4 Te at 2.65 Å and 2 Hf at 3.05 Å [CuTe₄ tetrahedron]", "Cu2": "4 Te at 2.64 Å and 2 Hf at 3.05 Å [CuTe₄ tetrahedron]", "Hf": "4 Te at 2.71 Å and 4 Cu at 3.05 Å [HfTe₄ tetrahedron]", "Te": "2 Cu at 2.64 and 2.65 Å, 1 Hf at 2.71 Å and 4 K at 3.64 to 3.73 Å"}, "lowest_mixture_of_other_formulas": [{"formula": "KCuHfTe3", "space_group": "P2_1/m", "share_of_atoms": 0.593, "formation_energy_eV_per_atom": -0.902, "structure_is_from": "OQMD"}, {"formula": "K3Cu4Te4", "space_group": "Pbam", "share_of_atoms": 0.272, "formation_energy_eV_per_atom": -0.605, "structure_is_by_analogy": true}, {"formula": "K4HfTe4", "space_group": "P4_2/nmc", "share_of_atoms": 0.111, "formation_energy_eV_per_atom": -1.2, "structure_is_from": "Alexandria"}, {"formula": "Cu", "share_of_atoms": 0.025}], "energy_above_that_mixture_meV_per_atom": 3}, "structure": {"cell": {"a": 6.094, "b": 14.404, "c": 6.093}, "sites": [["K", "4k", 0.25, 0.25, 0.2444], ["Cu", "2a", 0, 0, 0], ["Cu", "2c", 0.5, 0, 0.5], ["Hf", "2b", 0, 0.5, 0], ["Te", "8l", 0.241, 0.1064, 0.7408]], "relaxed_in": "r²SCAN+rVV10", "before_relaxation": {"source": "a calculated one, made by putting other elements into a structure from the Materials Project or the Crystallography Open Database and relaxing it with the learned potential PET-OMat", "space_group": "C222", "cell": {"a": 6.211, "b": 14.505, "c": 6.206}, "sites": [["K", "4k", 0.25, 0.25, 0.2417], ["Cu", "2a", 0, 0, 0], ["Cu", "2c", 0.5, 0, 0.5], ["Hf", "2b", 0, 0.5, 0], ["Te", "8l", 0.2435, 0.1054, 0.7429]]}}, "notes_on_the_results": {"notes": ["Through its 4 Te, each Cu shares edges with 2 Hf, and corners with 4 Cu (Cu–Te–Cu 109°). Through its 4 Te, Hf shares edges with 4 Cu. That count leaves out K.", "The crystal lies 6 meV per atom above another structure of this formula, one from Alexandria in space group C2/m. That structure has a formation energy of −0.835 eV per atom and 27.7 Å³ per atom, and is listed with 9 atoms in its primitive cell. On its own mesh of k-points, that structure's gap is zero in r²SCAN+rVV10.", "No moments survive from a start with parallel spins.", "The band gap is indirect, from the zone-boundary point k = (0, 0, 0.5) to the zone-boundary point k = (0, 1, 0). The least direct gap lies at the zone-boundary point k = (0, 0, 0.5). Here k is in the reciprocal axes of the conventional cell."]}, "run_times": {"relaxation_and_ground_state": ["r²SCAN+rVV10 single point, 3 runs (9 atoms): from 5 s (36 k-points) to 18 s (144 k-points) on 4 vCPUs, summing to 35 s.", "r²SCAN+rVV10 relaxation (9 atoms, 36 k-points, 5 steps): 19 s on 4 vCPUs (Intel Xeon 6975P-C).", "r²SCAN+rVV10 single point with band energies, 2 runs (9 atoms, 36 k-points): 17 s (bands at 16 k-points) and 33 s (bands at 64 k-points) on 4 vCPUs (Intel Xeon Platinum 8488C).", "r²SCAN+rVV10 single point with band energies (9 atoms, 36 k-points, bands at 13 k-points): 3 s on one H100 GPU.", "r²SCAN+rVV10+SOC single point with band energies (9 atoms, 36 k-points, bands at 10 k-points): 33 s on 4 vCPUs (Intel Xeon 6975P-C).", "Together these used 9.1 vCPU-minutes and 3 s of an H100."]}}